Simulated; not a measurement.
{"formula": "AlH3", "space_group": "Pnnm", "property": "Bader charges", "method": {"name": "r²SCAN, with Bader's analysis of the density", "program": "our DFT code", "known_error": "In our tests on over 100 crystals, our DFT code's and VASP's mean charges of an element differed by 0.01 e in the median, and by about 0.3 e at most, in perchlorates, where our DFT code's match a calculation with all the electrons."}, "notes": ["A Bader charge is not an oxidation state: in a salt it's usually smaller, and in an alloy it also counts how the atoms share the space.", "Our own script averages the atoms' charges, and gives any maximum of the density on a bond between two like atoms of a non-metal or metalloid to those atoms.", "The remaining notes are on the crystal's structure and ground state.", "A real form can lie above another if it is made at high pressure or temperature. DFT can also misrank two forms, as r²SCAN puts rutile above anatase, and hcp Co above bcc.", "The gap in r²SCAN is typically 20 to 30% too narrow, by our tests."], "values": {"mean_charges_e": {"Al": 2.37, "H": -0.79}, "mean_basin_volumes_Å3": {"Al": 4.6, "H": 11.1}}, "structure": {"cell": {"a": 5.383, "b": 7.342, "c": 5.753}, "sites": [["Al", "2a", 0, 0, 0], ["Al", "4g", 0.2882, 0.4138, 0], ["H", "2c", 0, 0.5, 0], ["H", "4g", 0.1768, 0.1982, 0], ["H", "4g", 0.4009, 0.6377, 0], ["H", "8h", 0.2017, 0.9148, 0.2017]], "relaxed_in": "r²SCAN", "starting_structure": "a measured one from the Crystallography Open Database"}, "ground_state": {"method": "r²SCAN", "program": "our DFT code", "energy_above_hull_meV_per_atom": 15, "magnetic_order": "none"}, "notes_on_the_results": {"notes": ["The remaining notes are on the crystal's structure and ground state.", "The crystal lies 15 meV per atom above another structure of this formula, one from the Materials Project in space group R-3c."]}, "run_times": {"this_property": ["Our DFT code, r²SCAN single point with Bader charges (24 atoms, 180 k-points): 26 s on 4 vCPUs (Intel Xeon)."]}}